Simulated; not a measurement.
{"formula": "VCrPt6", "space_group": "P-6m2", "property": "magnetic ground state among collinear orders", "method": {"name": "r²SCAN", "program": "dft", "known_error": "On metals of V to Ni other than oxides and halides in our tests, it told rightly whether a magnet has a net moment or is an antiferromagnet in 82 of 96, made strong magnets' net moments 14% too large on average, and gave moments to 13 of 22 that have no magnetic order. Its competing phases and elements may have used any of our builds. Put on one zero, their energies agreed within 0.13 meV per atom in nine of ten, but about one magnetic run in fifty ended in another state."}, "notes": ["The moments are spins alone, and a site's is that within a sphere whose radius is about 0.4 of its atom's shortest bond.", "A label such as Pt1 counts that element's sites, in the structure's order.", "The values with spin–orbit coupling rest on a further run, with no atom moved and the spins started along c. All the others leave it out.", "The polarisation is averaged over about 0.1 eV.", "Moments that are too large can reverse the polarisation's sign, as they do in iron.", "r²SCAN puts the magnetic metals Cr, Fe and Co too low in energy beside many of their compounds, so one that has been made can seem unstable, most of all where that element is among its competing phases.", "In our tests r²SCAN made most magnetic metals' net moments too large, a few by over half. A weak moment can be several times too large, and even a large one may not be real."], "caution": "Some of these results are doubtful; see the notes after them.", "values": {"magnetic_order": "ferrimagnetic", "kind_of_order_is_decided_in_this_method": false, "net_moment_μB_per_formula_unit": 1.17, "magnetisation_T": 0.11, "site_moments_μB": {"V": 1.39, "Cr": [3.18, -3.18], "Pt1": -0.06, "Pt2": [-0.02, -0.1]}, "spin_polarisation_at_fermi_level_percent": 28, "with_spin_orbit": {"sizes_of_spin_moments_μB": {"V": 1.34, "Cr": 3.15}, "net_spin_moment_μB_per_formula_unit": 1.14}, "without_it_on_the_same_k_points": {"sizes_of_spin_moments_μB": {"V": 1.38, "Cr": 3.16}, "net_spin_moment_μB_per_formula_unit": 1.19}, "list_of_orders": [{"order": "Cr opposed to V (spins opposed in all of the Cr–V pairs at 3.89 Å and none of the Cr–Cr pairs at 5.49 Å)", "energy_meV_per_magnetic_atom": -35}, {"order": "the ground state's order (spins opposed in half of the Cr–V pairs at 3.89 Å and none of the Cr–Cr pairs at 5.49 Å)", "energy_meV_per_magnetic_atom": -34}, {"order": "parallel spins (0.8 μB on V)", "energy_meV_per_magnetic_atom": 0}]}, "structure": {"cell": {"a": 5.495, "c": 4.538}, "sites": [["V", "1a", 0, 0, 0], ["Cr", "1d", "1/3", "2/3", 0.5], ["Pt", "3j", 0.4989, 0.5011, 0], ["Pt", "3k", 0.8353, 0.1647, 0.5]], "relaxed_in": "r²SCAN", "starting_structure": "a calculated one from the Open Quantum Materials Database"}, "ground_state": {"method": "r²SCAN", "program": "dft", "energy_above_hull_meV_per_atom": 67}, "notes_on_the_results": {"notes": ["By their coarse meshes of k-points, the list's energies can be several meV off.", "The crystal lies 67 meV per atom above another structure of this formula, one from Alexandria in space group P4/mmm.", "The magnetic order is undecided, since the lowest states are too close to rank with confidence. One of them has a net moment of 2.3 μB per formula unit, and the values are for another. Spins are opposed in half of the Cr–V pairs at 3.90 Å and in all of the Cr–Cr pairs at 4.54 Å.", "This is the lowest state found from six collinear starts. The list's distances and energies, per V or Cr atom, are from rougher runs with fewer k-points, on the structure relaxed from parallel spins. With the two compared states relaxed and with the full k-points, this state lies 34 meV per V or Cr atom below parallel spins. The order that is lowest in the list has no final run to set against this one, so the pattern of the opposed spins is in doubt. The list leaves out further states, from +18.7 up.", "In its magnetic order, a distortion shifts atoms by up to 0.01 Å, which is averaged out in the structure that is given."]}}